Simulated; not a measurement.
{"formula": "SrSmCuS3", "space_group": "Pnma", "property": "relaxed structure and formation energy", "method": {"name": "r²SCAN", "program": "our DFT code", "known_error": "On compounds of trivalent lanthanides with 4f in the core in our tests, it missed measured volumes by 1.5% and five formation enthalpies by 0.1 eV per atom on average. Its competing phases and elements may have used any of our builds. Put on one zero, their energies agreed within 0.13 meV per atom in nine of ten, but about one magnetic run in fifty ended in another state."}, "notes": ["A learned potential took the relaxation's first steps, and DFT finished it. No distortion of lower symmetry was looked for, except any that an order of spins or orbitals brings, so the crystal may be unstable against one.", "The hull is built from a list of measured and predicted phases of these elements, in the same method. Most of those were relaxed by a learned potential and then loosely by DFT, which in a few left the potential's cell as it was.", "A label such as S1 counts that element's sites, in the structure's order.", "Sm is calculated as trivalent, with its 4f electrons held in the core, so their moment and levels are left out. Its PAW file is pslibrary's, regenerated with an added f projector that was set by agreement with VASP.", "Holding 4f in the core leaves false steps in formation energy from one lanthanide to the next. The energy above the hull mostly cancels these steps. A frozen 4f shell overstates the lanthanides' contraction. In our r²SCAN tests against measured cells, insulators' volumes were typically 2% too large with Pr or Nd and 1 to 2% too small with Dy to Tm, against 0.5% too large with Y, La or Lu. Sm's empty 4f level may really lie below the conduction band, and narrow the gap.", "r²SCAN puts Cu's and Ag's filled d levels too high, so such a compound's gap is typically 0.6 to 1.1 eV too narrow, and can close."], "caution": "Some of these results are doubtful; see the notes after them.", "structure": {"cell": {"a": 10.491, "b": 3.974, "c": 12.983}, "sites": [["Sr", "4c", 0.2154, 0.25, 0.0027], ["Sm", "4c", 0.4813, 0.25, 0.7638], ["Cu", "4c", 0.2688, 0.25, 0.2766], ["S", "4c", 0.1031, 0.25, 0.3952], ["S", "4c", 0.2374, 0.25, 0.6738], ["S", "4c", 0.4501, 0.25, 0.3802]], "relaxed_in": "r²SCAN", "before_relaxation": {"source": "a measured one from the Crystallography Open Database", "space_group": "Pnma", "cell": {"a": 10.428, "b": 3.986, "c": 12.932}, "sites": [["Sr", "4c", 0.2188, 0.25, 0.0022], ["Sm", "4c", 0.4841, 0.25, 0.7626], ["Cu", "4c", 0.2658, 0.25, 0.2772], ["S", "4c", 0.0969, 0.25, 0.396], ["S", "4c", 0.2394, 0.25, 0.6736], ["S", "4c", 0.4496, 0.25, 0.381]]}}, "values": {"formation_energy_eV_per_atom": -1.938, "energy_above_hull_meV_per_atom": 0, "band_gap_eV": 1.45, "gap_is_direct": true, "least_direct_gap_eV": 1.45, "density_g_per_cm3": 4.88, "volume_Å3_per_atom": 22.55, "magnetic_order_without_4f_moments": "none", "dimensions_of_bonding": 3, "is_polar": false, "nearest_neighbours_Å": {"Cu–S": 2.32, "Sm–S": 2.76, "Sr–S": 3.02}, "neighbours": {"Sr": "7 S at 3.02 to 3.17 Å", "Sm": "6 S (2 at 2.76, 2 at 2.81 and 2 at 2.82 Å) and 4 Cu (2 at 3.30 and 2 at 3.33 Å) [SmS₆ octahedron, angles 87 to 97°]", "Cu": "4 S (1 at 2.32, 1 at 2.33 and 2 at 2.39 Å) and 4 Sm (2 at 3.30 and 2 at 3.33 Å) [CuS₄ tetrahedron, angles 103 to 112°]", "S1": "1 Cu at 2.32 Å, 2 Sm at 2.76 Å and 2 Sr at 3.09 Å", "S2": "2 Cu at 2.39 Å (112° apart), 2 Sm at 2.81 Å and 2 Sr at 3.02 Å", "S3": "1 Cu at 2.33 Å, 2 Sm at 2.82 Å and 3 Sr (2 at 3.08 and 1 at 3.17 Å)"}, "shortest_distances_of_other_pairs_Å": {"Sr–Cu": 3.55, "Sr–Sr": 3.97, "Sm–Sm": 3.97, "Cu–Cu": 3.97}, "lowest_mixture_of_other_formulas": [{"formula": "SmCuS2", "space_group": "P2_1/c", "share_of_atoms": 0.667, "formation_energy_eV_per_atom": -1.621, "structure_is_from": "the Materials Project"}, {"formula": "SrS", "space_group": "Fm-3m", "share_of_atoms": 0.333, "formation_energy_eV_per_atom": -2.464, "structure_is_from": "the Materials Project"}], "energy_above_that_mixture_meV_per_atom": -36}, "measured": ["Measured at 298 K: a = 10.428 Å, b = 3.986 Å and c = 12.932 Å (Ruseikina et al., Acta Crystallographica C, 2019; COD 2021613). The relaxed volume is 0.7% larger. In the measured cell, the relaxed fractional coordinates put every atom within 0.07 Å of its measured place.", "Measured: volume 22.40 Å³/atom (298 K, diffraction)."], "notes_on_the_results": {"notes": ["Through its 7 S, Sr shares faces with 2 Sr, edges with 2 Sr, 4 Sm and 3 Cu, and corners with 6 Sm and 3 Cu. Through its 6 S, Sm shares edges with 4 Sr, 2 Sm and 4 Cu, and corners with 6 Sr and 2 Sm (Sm–S–Sm 139°). Through its 4 S, Cu shares edges with 3 Sr and 4 Sm, and corners with 3 Sr and 2 Cu (Cu–S–Cu 112°).", "The formation energy is relative to fcc Sr (ferromagnetic in r²SCAN, unlike the real metal; the moments lower that metal by about 8 meV per Sr atom), rhombohedral Sm, fcc Cu and orthorhombic S₈.", "Learned potentials relaxed some other structures of this formula and put them higher, and DFT didn't calculate them, so one may still be lower. The nearest is in space group Cmcm, and is estimated to lie about 5 meV per atom higher.", "The relaxed crystal is itself among the listed phases, and the Materials Project or the COD lists a sample in its space group.", "No moments survive from a start with parallel spins.", "The band gap is direct, at Γ."]}, "run_times": {"relaxation_and_ground_state": ["The learned potential PET-OMat, first guess at the structure, which DFT may not use (24 atoms): 11 s on 4 vCPUs (AMD EPYC).", "Our DFT code, r²SCAN single point (24 atoms, 20 k-points, spin-polarised): 37 s on 4 vCPUs (AMD EPYC).", "Our DFT code, r²SCAN single point (24 atoms, 84 k-points): 15 s on 16 vCPUs (AMD EPYC).", "Our DFT code, r²SCAN relaxation (24 atoms, 20 k-points, 6 steps): 15 s on 16 vCPUs (AMD EPYC).", "Our DFT code, r²SCAN single point with band energies (24 atoms, 20 k-points, bands at 42 k-points): 18 s on 16 vCPUs (AMD EPYC).", "Our DFT code, r²SCAN single point with band energies (24 atoms, 20 k-points, bands at 4 k-points): 20 s on 4 vCPUs (AMD EPYC).", "Together these used 17 vCPU-minutes."]}}